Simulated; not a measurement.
{"formula": "Hf6PtSn", "space_group": "Pm-3", "property": "relaxed structure and formation energy", "method": {"name": "r²SCAN", "program": "dft", "known_error": "On alloys and other crystals with few anions or none in our tests, it missed measured formation enthalpies by 0.05 eV per atom and volumes by 1.5% on average. Its competing phases and elements may have used any of our builds. Put on one zero, their energies agreed within 0.13 meV per atom in nine of ten, but about one magnetic run in fifty ended in another state."}, "notes": ["A learned potential took the relaxation's first steps, and DFT finished it. No distortion of lower symmetry was looked for, except any that an order of spins or orbitals brings, so the crystal may be unstable against one.", "The values with spin–orbit coupling rest on a further run, with no atom moved. All the others leave it out.", "The hull is built from a list of measured and predicted phases of these elements, in the same method. Most of those were relaxed by a learned potential and then loosely by DFT, which in a few left the potential's cell as it was.", "In our tests the cohesive energies of 22 transition metals missed by 0.4 eV per atom on average, and a compound carries its elements' errors in proportion.", "The states at the Fermi level are averaged over about 0.1 eV.", "The formation energy is relative to hcp Hf, fcc Pt and grey Sn.", "Our list of phases has no other structure of this formula, so none was compared.", "r²SCAN puts grey tin, the reference for Sn, about 0.1 eV per atom too far below white tin, the metal (against the real difference in Mehl et al., arXiv:2010.07168). So a metal's formation energy can be about 0.1 eV too high for each Sn atom, as our fit to measured intermetallics also finds, with a wide scatter. That changes its energy above the hull only where elemental Sn is a competing phase."], "structure": {"cell": {"a": 5.473}, "sites": [["Hf", "6f", 0.2436, 0, 0.5], ["Pt", "1a", 0, 0, 0], ["Sn", "1b", 0.5, 0.5, 0.5]], "relaxed_in": "r²SCAN", "before_relaxation": {"source": "a calculated one from the Alexandria database", "space_group": "Pm-3", "cell": {"a": 5.488}, "sites": [["Hf", "6f", 0.2444, 0, 0.5], ["Pt", "1a", 0, 0, 0], ["Sn", "1b", 0.5, 0.5, 0.5]]}}, "values": {"formation_energy_eV_per_atom": -0.402, "energy_above_hull_meV_per_atom": 73, "cohesive_energy_eV_per_atom": 6.29, "band_gap_eV": 0.0, "states_at_fermi_level_per_eV_per_atom": 1.0, "unenhanced_sommerfeld_coefficient_mJ_per_K2_per_mol_of_atoms": 2.37, "density_g_per_cm3": 14.03, "volume_Å3_per_atom": 20.49, "magnetic_order": "none", "formation_energy_with_spin_orbit_eV_per_atom": -0.405, "band_gap_with_spin_orbit_eV": 0.0, "states_at_fermi_level_with_spin_orbit_per_eV_per_atom": 1.0, "dimensions_of_bonding": 3, "is_polar": false, "nearest_neighbours_Å": {"Hf–Hf": 2.67, "Hf–Pt": 3.04, "Hf–Sn": 3.08}, "neighbours": {"Hf": "10 Hf (1 at 2.67, 1 at 2.81 and 8 at 3.35 Å), 2 Pt at 3.04 Å and 2 Sn at 3.08 Å", "Pt": "12 Hf at 3.04 Å [distorted icosahedron]", "Sn": "12 Hf at 3.08 Å [icosahedron]"}, "lowest_mixture_of_other_formulas": [{"formula": "Hf6PtSn2", "space_group": "P-62m", "share_of_atoms": 0.562, "formation_energy_eV_per_atom": -0.563, "structure_is_from": "Alexandria"}, {"formula": "Hf", "share_of_atoms": 0.25}, {"formula": "Hf2Pt", "space_group": "Fd-3m", "share_of_atoms": 0.188, "formation_energy_eV_per_atom": -0.846, "structure_is_by_analogy": true}], "energy_above_that_mixture_meV_per_atom": 73}, "notes_on_the_results": {"notes": ["Weak moments appear on a coarse mesh of k-points, but not on the finest."]}, "run_times": {"relaxation_and_ground_state": ["The learned potential PET-MAD, first guess at the structure, which DFT may not use (8 atoms): 10 s on 4 vCPUs (Intel Xeon).", "r²SCAN single point, 12 runs (8 atoms): from 7 s (250 k-points, light settings) to 1.9 min (9×9×9 k-mesh, spin-polarised) on 4 vCPUs (Intel Xeon), summing to 7.4 min.", "r²SCAN single point, 4 runs (16 atoms, spin-polarised, light settings): from 10 s (5×5×5 k-mesh) to 27 s (128 k-points) on 16 vCPUs (Intel Xeon), summing to 77 s.", "r²SCAN relaxation (8 atoms, 250 k-points, spin-polarised, 4 steps): 10 s on 16 vCPUs (Intel Xeon).", "r²SCAN single point with band energies (8 atoms, 250 k-points, bands at 98 k-points): 34 s on 4 vCPUs (Intel Xeon).", "r²SCAN single point with density of states (8 atoms, 108 k-points, 864-point k-mesh for the density of states): 24 s on 4 vCPUs (Intel Xeon).", "r²SCAN+SOC single point with density of states (8 atoms, 108 k-points, 864-point k-mesh for the density of states): 20 s on 16 vCPUs (Intel Xeon).", "Together these used 63 vCPU-minutes."]}}